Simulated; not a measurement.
{"formula": "MnF2", "space_group": "P4_2/mnm", "property": "sound speeds, the Debye temperature, and rough estimates of the thermal conductivity", "method": {"name": "Christoffel's equation for sound, starting from the crystal as relaxed in optB86b-vdW", "program": "VASP 6.6.1", "run_in": "optB86b-vdW", "by_quantity": ["Debye temperature, longitudinal speed of sound, transverse speed of sound: optB86b-vdW, from the elastic constants"], "in_general": "The elastic constants, from strained cells in the ground state's own method, give the speeds and the Debye temperature. Cahill's model gives the conductivity of a glass, and Slack's formula a rough one for the crystal, with no scattering calculated and the anharmonicity guessed from Poisson's ratio. In our test on 51 measured crystals, with r²SCAN's elastic constants, Slack's was typically off by a factor of 2.6, either way. The ground state's own program gives the stresses. Our own scripts fit the elastic constants to them, and apply the published formulas."}, "structure": {"cell": {"a": 4.88, "c": 3.306}, "sites": [["Mn", "2a", 0, 0, 0], ["F", "4f", 0.3033, 0.3033, 0]], "relaxed_in": "optB86b-vdW", "starting_structure": "a measured one from the Crystallography Open Database"}, "values": {"longitudinal_sound_speed_of_a_polycrystal_in_km/s": 5.69, "shear_sound_speed_of_a_polycrystal_in_km/s": 2.61, "Debye_mean_of_the_sound_speeds_in_km/s": 2.86, "highest_sound_speed_in_any_direction_in_km/s": 6.39, "lowest_sound_speed_in_any_direction_in_km/s": 1.53, "acoustic_impedance_of_a_polycrystal_in_MRayl": 22.3, "Debye_temperature_from_the_elastic_constants_in_K": 360, "least_lattice_thermal_conductivity_at_300_K_by_Cahill's_model_in_W/(m_K)": 0.95, "lattice_thermal_conductivity_at_300_K_by_Slack's_formula_in_W/(m_K)": 2.0}, "notes_on_the_results": {"notes": ["Sound, from the elastic constants by VASP's optB86b-vdW: in a polycrystal 5.69 km/s lengthwise and 2.61 in shear, from a bulk modulus of 91.3 GPa, a shear modulus of 26.8 GPa and a density of 3.92 g/cm³. Its acoustic impedance is 22.3 MRayl.", "The three waves' speeds in km/s are 5.12, 4.12 and 2.57 along a; 6.31, 2.57 and 2.57 along c. Over all directions they range from 1.53 to 6.39.", "Debye temperature: 360 K, from a mean speed of 2.86 km/s, which is over the single crystal's directions and weights the slowest waves most.", "Cahill's model gives 0.95 W/(m K) at 300 K for the conductivity that its lattice would have as a glass, which is roughly the least that it could have.", "Slack's formula gives 2 W/(m K) at 300 K, for 6 atoms in the primitive cell and a Grüneisen parameter of 2.27, which is only guessed from Poisson's ratio, 0.37. No scattering of phonons was calculated."]}, "run_times": {"this_calculation": ["The learned potential PET-OMat, finite-difference Hessian to precondition DFT's relaxation, 5 runs (6 atoms): 9 s each on 4 vCPUs (AMD EPYC), summing to 45 s.", "VASP, optB86b-vdW relaxation in a fixed cell for the elastic constants, 5 runs (6 atoms, 216 k-points, spin-polarised, 3 steps): 95 s to 4.2 min each on 16 vCPUs (AMD EPYC), summing to 15 min.", "Together these used 4.0 vCPU-hours."]}}